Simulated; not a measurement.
{"formula": "FeTe", "space_group": "Cmme", "property": "orbital make-up of the electronic states", "method": {"name": "r²SCAN+rVV10, with Löwdin's projections of the states", "program": "our DFT code", "known_error": "In our tests on 61 crystals, our DFT code and VASP agreed within 0.05 eV on a centre and 1 point on a share nine times in ten, but another choice of orbitals often changes a share by 10 to 60% of itself, and typically moves a centre by 0.1 eV, or by 0.3 for an early metal's d and 0.7 for a metal's p."}, "notes": ["Our DFT code projects the states on free atoms' orbitals, made orthogonal by Löwdin's method, and our own script averages over energy, so counts and shares are approximate.", "A shell's centre is the mean energy of the middle 80% of its filled states, over all its element's atoms, and its marks are the means around their 10% and 90% points. Its count includes its share of the bonds, so a formally empty shell has one too.", "Energies are from the valence-band top, and states are counted down to −12 eV, or −17 for Te 5s and Te 5p. A shell may have gaps between its marks, so its centre is a mean and needn't be a level. Weight in a distant band can pull a mark far out, and the centre too.", "The shares of the highest filled and the lowest empty state are means over any states that are degenerate with them. Those within 0.3 eV can differ, since a flatter band nearby can outweigh that state.", "The rest of the states lies in shells that aren't named, such as most elements' outer s, or in no orbital, as between the atoms. Most metals' empty p shells aren't projected on, so their neighbours' counts and shares take in part of that weight.", "These states are calculated without spin–orbit coupling, which would split Te 5p.", "The remaining notes are on the crystal's structure and ground state.", "In square sheets of Fe in tetrahedra, r²SCAN gives moments that are too large, and often a gap. Real crystals with such sheets are mostly metals, with smaller moments or, as in FeSe and LiFeAs, no magnetic order.", "r²SCAN+rVV10 can choose the wrong magnetic order, or give one to a crystal that really has none."], "caution": "The crystal's structure or ground state is in some doubt; see the notes after the results.", "structure": {"cell": {"a": 5.499, "b": 5.883, "c": 6.217}, "sites": [["Fe", "4a", 0.25, 0, 0], ["Te", "4g", 0, 0.25, 0.2675]], "relaxed_in": "r²SCAN+rVV10", "starting_structure": "a calculated one from the Open Quantum Materials Database"}, "values": {"filled_shells": {"Fe 3d": {"electrons_per_atom": 6.6, "centre_eV": -3.13, "lower_mark_eV": -4.8, "upper_mark_eV": -0.9}, "Te 5s": {"electrons_per_atom": 1.9, "centre_eV": -11.75, "lower_mark_eV": -12.4, "upper_mark_eV": -7.8}, "Te 5p": {"electrons_per_atom": 4.5, "centre_eV": -3.31, "lower_mark_eV": -5.3, "upper_mark_eV": -1.2}}, "shares_within_0.3_eV_of_the_valence_band_top_percent": {"Fe 3d": 75, "Te 5p": 12, "Te 5s": 1, "the rest": 12}, "shares_within_0.3_eV_of_the_conduction_band_bottom_percent": {"Fe 3d": 80, "Te 5p": 11, "the rest": 9}, "shares_of_the_highest_filled_state_percent": {"Fe 3d": 64, "Te 5p": 23, "Te 5s": 1, "the rest": 11}, "shares_of_the_lowest_empty_state_percent": {"Fe 3d": 79, "Te 5p": 14, "the rest": 7}}, "ground_state": {"method": "r²SCAN+rVV10", "program": "our DFT code", "energy_above_hull_meV_per_atom": 0, "magnetic_order": "antiferromagnetic"}, "notes_on_the_results": {"notes": ["The remaining notes are on the crystal's structure and ground state.", "The crystal's relaxation began in space group Pmmn with 4 atoms in the primitive cell, and didn't keep that symmetry.", "Only estimates put some other structures of this formula higher, so one may still be lower. They rest partly on a stored DFT result in our DFT code's r²SCAN, shifted by a fit to the scale of our DFT code's r²SCAN+rVV10, and partly on a structure that a learned potential relaxed, and DFT didn't."]}, "run_times": {"this_property": ["Our DFT code, r²SCAN+rVV10 single point with density of states (8 atoms, 6×6×6 k-mesh, 11×11×11 k-mesh for the density of states, spin-polarised): 79 s on 16 vCPUs (Intel Xeon)."]}}